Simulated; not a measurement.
{"formula": "NaBa2AmO6", "space_group": "Fm-3m", "property": "Bader charges", "method": {"name": "r²SCAN, with Bader's analysis of the density", "program": "our DFT code", "known_error": "In our tests on over 100 crystals, our DFT code's and VASP's mean charges of an element differed by 0.01 e in the median, and by about 0.3 e at most, in perchlorates, where our DFT code's match a calculation with all the electrons."}, "notes": ["A Bader charge is not an oxidation state: in a salt it's usually smaller, and in an alloy it also counts how the atoms share the space.", "Our own script averages the atoms' charges, and gives any maximum of the density on a bond between two like atoms of a non-metal or metalloid to those atoms.", "The values leave out spin–orbit coupling.", "The remaining notes are on the crystal's structure and ground state.", "Nearly all the compounds of Am from which the hull is built are copies of like elements' compounds, so a missing competing phase is likelier than usual.", "In our tests against measurement, r²SCAN bound trivalent americium too weakly, by about 0.8 eV for each Am atom, and tetravalent by 0.4. So it can make americium divalent where it really isn't.", "The gap in r²SCAN is typically 20 to 30% too narrow, by our tests."], "structure": {"cell": {"a": 8.483}, "sites": [["Na", "4a", 0, 0, 0], ["Ba", "8c", 0.25, 0.25, 0.25], ["Am", "4b", 0.5, 0.5, 0.5], ["O", "24e", 0.2674, 0, 0]], "relaxed_in": "r²SCAN", "starting_structure": "a guess, made by putting other elements into another crystal's structure, with its cell estimated from like compounds, by learned potentials and a fit to DFT's volumes"}, "values": {"mean_charges_e": {"Na": 0.87, "Ba": 1.63, "Am": 2.5, "O": -1.1}, "mean_basin_volumes_Å3": {"Na": 7.1, "Ba": 23.8, "Am": 12.2, "O": 14.3}}, "ground_state": {"method": "r²SCAN", "program": "our DFT code", "energy_above_hull_meV_per_atom": 10, "magnetic_order": "none"}, "run_times": {"this_property": ["Our DFT code, r²SCAN single point with Bader charges (10 atoms, 7×7×7 k-mesh): 12 s on 4 vCPUs (Intel Xeon)."]}}